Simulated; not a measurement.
{"layers_of": "I", "formula": "I", "series": "Only the coverage changes.", "face": "TiN(100)", "about": "Part of a network of reactions for the thermal atomic layer deposition of TiN on itself. The slab was cut from the crystal at rev-vdW-DF2's lattice (a = 4.230 Å), and is 6.4 Å thick, with its lowest 50% of atoms held and N and Ti outermost. In rev-vdW-DF2 it had the lowest surface energy of 6 endings with the film's own formula, of 6 low-index faces that aren't polar, each in its smallest cell. In rev-vdW-DF2's tests of this slab with Cl, CO and an adatom, a finer k-mesh than the energies' moved an energy of adsorption by up to 0.03 eV (1.4%), a wider cell (where the site was the same) by 0.010 eV (0.5%), and more held layers by 0.12 eV (6.2%), where the percentages are of those energies' mean size. Its low work function can bring the program's warning of density in the vacuum, but 7.5 Å more vacuum moved the energies of NH₃, NH₂ and Br by under 0.001 eV (0.1% of their binding). Vibrations are taken on a rigid slab, so by the reduced mass the stretch of a bond to one of its N, other than H's, can be a quarter or more too low.", "method": "Plane-wave PAW DFT in our DFT code. rev-vdW-DF2 made the structures and vibrations, from starts that learned potentials proposed, and r²SCAN+rVV10, optB88-vdW and RPBE are single points on those structures. optB88-vdW is close kin to rev-vdW-DF2, so their agreement shows little. RPBE has no dispersion, so it binds large fragments too weakly, to the slab and to each other. A star marks what is adsorbed. Energies are electronic, with no zero-point energy unless they say so. PET-MAD ran with D3 dispersion. The slab is Ti48N48, with its lowest 48 atoms held, in a cell of 1.07 nm² by 22.5 Å, with a dipole correction. Its k-mesh is 2×2 shifted for structures and 3×3 for energies, which are extrapolated from a Gaussian smearing of 0.2 eV. Each energy had a search for lower electronic states. rev-vdW-DF2's also tested for a magnet, and the other methods have spin only where it found one. Each layer is the lowest that was found with every copy whole and touching the slab, and with no atom of the slab over about 1.8 Å from its site. It has to repeat with the cell, so an order that doesn't fit is missed. Copies may not come within bonding distance, of about 1.25 single bonds, except by metal, Si or B atoms, or as bare P. Nothing here tests a layer against breaking up, or against a compound of the film.", "known_errors": ["Against 9 binding energies of H, O and small molecules on Ru, Rh and Ir, derived from measurements, the mean absolute error was 0.33 eV (29% of the mean size) in rev-vdW-DF2, 0.49 (43%) in r²SCAN+rVV10, 0.33 (29%) in optB88-vdW and 0.29 (25%) in RPBE. In rev-vdW-DF2, all of them were too strong. RPBE's error is mostly that of NH₃ and two alkanes, which it binds too weakly or not at all. In rev-vdW-DF2, 7 differences between them of over 0.2 eV (0.61 on average) were 25% off, and 100% had the right sign. So rev-vdW-DF2 missed our pass mark (0.2 eV and 25%, with differences under 50% off and 85% right in sign). Trends between faces are barely tested. No measured case had a halogen, a precursor or a large ligand, or was on Mo or a compound.", "Against the 7 densest layers seen in vacuum on Ru and Rh, the mean absolute error was 0.10 of a layer (17% of the mean size) in rev-vdW-DF2, 0.14 (23%) in r²SCAN+rVV10, 0.10 (17%) in optB88-vdW and 0.08 (14%) in RPBE. Ours end where one more molecule binds by under 30 kT, partly at assumed temperatures, and Cl's and Br's were 56% and 31% too dense in rev-vdW-DF2, though slow sticking may limit the measured ones. Against 2 measured falls of binding with coverage on Ru, the mean absolute error was 0.18 eV (41% of the mean size) in rev-vdW-DF2, 0.15 (34%) in r²SCAN+rVV10, 0.18 (40%) in optB88-vdW and 0.07 (16%) in RPBE. So rev-vdW-DF2 met our pass mark (20% in the layers, and 0.2 eV and 50% in the falls). No measured case was of a large ligand, or on Mo or a compound.", "For 42 random fragments and faces, a search twice as long from another seed differed by 0.010 eV a copy on average over 216 counts (4% of their mean change with coverage), and 0.24 at worst, where no atom of the slab had moved by over 0.8 Å. Where one had, it was 0.037 eV a copy on average over 69 counts (11% of their mean change with coverage), and 0.23 at worst.", "In 54 random cases with no spin in the narrower cells, VASP's r²SCAN+rVV10 gave the changes in a copy's mean energy with coverage within 0.011 eV of this program's on average (2.4% of their mean size), and 0.05 eV at worst."], "search": "At each count the learned potential PET-MAD began 64 to 80 relaxations, of ordered and random arrangements and of changes to the lowest. Another learned potential also ranked the lowest, with short anneals. DFT relaxed up to 4 of each count, and a lower one may exist.", "reaction": "½ I2(g) → I*", "how_to_read": "A further copy's energy is the mean for those added since the row before. Structures have z from the clean slab's highest atom. Only the last listed copy vibrates, with everything else still, and it needn't be a typical one.", "clean_face_in_rev-vdW-DF2": {"sides_Å": [[10.78, 0.0], [-4.15, 9.96]], "repeats_of_its_smallest_cell": 12, "work_function_eV": 3.17, "highest_atoms_Å": "Ti 2.91 7.05 -2.17; Ti 5.40 5.39 -2.17; Ti 7.89 3.73 -2.17; Ti -1.24 6.22 -2.17; Ti 1.25 4.56 -2.17; Ti 3.74 2.90 -2.17; Ti 6.23 1.24 -2.17; Ti 4.57 9.54 -2.17; Ti -0.40 2.08 -2.17; Ti 2.08 0.42 -2.17; Ti 0.42 8.71 -2.17; Ti 7.06 7.88 -2.17; N 2.50 9.13 -2.15; N 4.99 7.47 -2.14; N 7.48 5.81 -2.15; N -1.65 8.30 -2.14; N 0.84 6.64 -2.14; N 3.33 4.98 -2.15; N 5.82 3.32 -2.14; N 8.31 1.66 -2.14; N -0.82 4.15 -2.15; N 1.67 2.49 -2.15; N 4.16 0.83 -2.15; N 0.01 0.00 -2.14; Ti 2.50 9.13 -0.15; Ti 4.99 7.47 -0.15; Ti 7.48 5.81 -0.15; Ti -1.65 8.30 -0.15; Ti 0.84 6.64 -0.15; Ti 3.33 4.98 -0.15; Ti 5.82 3.32 -0.15; Ti 8.31 1.66 -0.15; Ti -0.82 4.15 -0.15; Ti 1.67 2.49 -0.15; Ti 4.16 0.83 -0.15; Ti 0.01 0.00 -0.15; N 2.91 7.05 0.00; N 5.40 5.39 0.00; N 7.89 3.73 0.00; N -1.23 6.22 0.00; N 1.25 4.56 0.00; N 3.74 2.90 0.00; N 6.23 1.24 0.00; N 4.57 9.54 0.00; N -0.41 2.07 0.00; N 2.08 0.41 0.00; N 0.42 8.71 0.00; N 7.06 7.88 0.00"}, "layers": [{"copies": 1, "per_nm²": 0.9, "each_further_copy_eV": {"rev-vdW-DF2": -1.86, "r²SCAN+rVV10": -2.19, "optB88-vdW": -1.95, "RPBE": -1.56, "range": "0.63 eV, 33% of their mean size (0.33 eV without RPBE)", "signs": "agree"}, "in_rev-vdW-DF2": {"copies_by_their_bonds": {"I to 1 Ti": 1}, "bonds_to_the_slab_Å": {"I–Ti": "2.79"}, "mean_bader_charge_e": -0.62, "work_function_eV": 4.35, "largest_move_of_a_slab_atom_Å": 0.16, "the_last_copy's_wavenumbers_cm-1": "28 28 108", "structure_Å": "I -0.81 4.14 2.80"}}, {"copies": 2, "per_nm²": 1.9, "each_further_copy_eV": {"rev-vdW-DF2": -1.65, "r²SCAN+rVV10": -1.93, "optB88-vdW": -1.74, "RPBE": -1.29, "range": "0.64 eV, 39% of their mean size (0.28 eV without RPBE)", "signs": "agree"}, "mean_of_all_copies_eV": {"rev-vdW-DF2": -1.76, "r²SCAN+rVV10": -2.06, "optB88-vdW": -1.85, "RPBE": -1.43}, "in_rev-vdW-DF2": {"copies_by_their_bonds": {"I to 1 Ti": 2}, "bonds_to_the_slab_Å": {"I–Ti": "2.75"}, "to_the_nearest_other_copy_Å": "6.05", "mean_bader_charge_e": -0.57, "work_function_eV": 5.08, "largest_move_of_a_slab_atom_Å": 0.18, "the_last_copy's_wavenumbers_cm-1": "29 29 115", "structure_Å": "I 0.87 6.62 2.78; I -0.02 0.02 2.78"}}, {"copies": 3, "per_nm²": 2.8, "each_further_copy_eV": {"rev-vdW-DF2": -1.54, "r²SCAN+rVV10": -1.78, "optB88-vdW": -1.63, "RPBE": -1.14, "range": "0.64 eV, 42% of their mean size (0.24 eV without RPBE)", "signs": "agree"}, "mean_of_all_copies_eV": {"rev-vdW-DF2": -1.68, "r²SCAN+rVV10": -1.97, "optB88-vdW": -1.77, "RPBE": -1.33}, "in_rev-vdW-DF2": {"copies_by_their_bonds": {"I to 1 Ti": 3}, "bonds_to_the_slab_Å": {"I–Ti": "2.72"}, "to_the_nearest_other_copy_Å": "5.98", "mean_bader_charge_e": -0.52, "work_function_eV": 5.54, "largest_move_of_a_slab_atom_Å": 0.2, "the_last_copy's_wavenumbers_cm-1": "30 30 120", "structure_Å": "I 0.84 6.64 2.77; I 10.80 0.00 2.77; I 5.81 3.32 2.77"}}, {"copies": 4, "per_nm²": 3.7, "each_further_copy_eV": {"rev-vdW-DF2": -1.46, "r²SCAN+rVV10": -1.68, "optB88-vdW": -1.56, "RPBE": -0.85, "range": "0.83 eV, 60% of their mean size (0.22 eV without RPBE)", "signs": "agree"}, "mean_of_all_copies_eV": {"rev-vdW-DF2": -1.63, "r²SCAN+rVV10": -1.9, "optB88-vdW": -1.72, "RPBE": -1.21}, "in_rev-vdW-DF2": {"copies_by_their_bonds": {"I to 1 Ti": 4}, "bonds_to_the_slab_Å": {"I–Ti": "2.69"}, "to_the_nearest_other_copy_Å": "4.35", "mean_bader_charge_e": -0.47, "work_function_eV": 5.6, "largest_move_of_a_slab_atom_Å": 0.21, "the_last_copy's_wavenumbers_cm-1": "35 35 123", "structure_Å": "I 0.92 6.58 2.75; I -0.07 0.05 2.75; I 4.20 0.89 2.75; I -3.35 5.74 2.75"}}, {"copies": 5, "per_nm²": 4.7, "each_further_copy_eV": {"rev-vdW-DF2": -1.27, "r²SCAN+rVV10": -1.44, "optB88-vdW": -1.35, "RPBE": -0.55, "range": "0.89 eV, 77% of their mean size (0.17 eV without RPBE)", "signs": "agree"}, "mean_of_all_copies_eV": {"rev-vdW-DF2": -1.56, "r²SCAN+rVV10": -1.8, "optB88-vdW": -1.65, "RPBE": -1.08}, "in_rev-vdW-DF2": {"copies_by_their_bonds": {"I to 1 Ti": 5}, "bonds_to_the_slab_Å": {"I–Ti": "2.67 to 2.69"}, "to_the_nearest_other_copy_Å": "3.79 to 4.34", "mean_bader_charge_e": -0.42, "work_function_eV": 5.57, "largest_move_of_a_slab_atom_Å": 0.22, "the_last_copy's_wavenumbers_cm-1": "37 50 124", "structure_Å": "I 1.18 6.41 2.71; I 5.89 3.27 2.75; I 4.97 7.51 2.73; I -1.98 8.51 2.72; I 1.62 2.48 2.73"}}, {"copies": 6, "per_nm²": 5.6, "each_further_copy_eV": {"rev-vdW-DF2": -1.28, "r²SCAN+rVV10": -1.44, "optB88-vdW": -1.35, "RPBE": -0.53, "range": "0.91 eV, 79% of their mean size (0.16 eV without RPBE)", "signs": "agree"}, "mean_of_all_copies_eV": {"rev-vdW-DF2": -1.51, "r²SCAN+rVV10": -1.74, "optB88-vdW": -1.6, "RPBE": -0.99}, "in_rev-vdW-DF2": {"copies_by_their_bonds": {"I to 1 Ti": 6}, "bonds_to_the_slab_Å": {"I–Ti": "2.65 to 2.68"}, "to_the_nearest_other_copy_Å": "3.79 to 3.96", "mean_bader_charge_e": -0.39, "work_function_eV": 5.56, "largest_move_of_a_slab_atom_Å": 0.22, "the_last_copy's_wavenumbers_cm-1": "46 56 122", "structure_Å": "I 1.17 6.42 2.72; I 5.48 3.54 2.72; I 4.99 7.47 2.71; I -1.98 8.52 2.72; I 1.67 2.49 2.71; I 8.64 1.44 2.72"}}, {"copies": 7, "per_nm²": 6.5, "each_further_copy_eV": {"rev-vdW-DF2": -0.77, "r²SCAN+rVV10": -0.88, "optB88-vdW": -0.82, "RPBE": 0.14, "range": "1.02 eV, 156% of their mean size (0.11 eV without RPBE)", "signs": "differ, but only by RPBE's"}, "mean_of_all_copies_eV": {"rev-vdW-DF2": -1.4, "r²SCAN+rVV10": -1.62, "optB88-vdW": -1.49, "RPBE": -0.83}, "in_rev-vdW-DF2": {"copies_by_their_bonds": {"I to 1 Ti": 6, "I to 2 Ti": 1}, "bonds_to_the_slab_Å": {"I–Ti": "2.65 to 2.96"}, "to_the_nearest_other_copy_Å": "3.79 to 3.80", "mean_bader_charge_e": -0.37, "work_function_eV": 5.56, "largest_move_of_a_slab_atom_Å": 0.21, "the_last_copy_is_bonded": "I to 1 Ti", "the_last_copy's_wavenumbers_cm-1": "43 67 118", "structure_Å": "I 3.13 5.44 2.69; I 6.57 -0.78 2.70; I 2.92 1.66 2.55; I -0.74 4.10 2.70; I 6.14 9.96 2.69; I 6.32 3.31 2.69; I -1.45 7.83 2.69"}}, {"copies": 8, "per_nm²": 7.5, "each_further_copy_eV": {"rev-vdW-DF2": -0.52, "r²SCAN+rVV10": -0.49, "optB88-vdW": -0.55, "RPBE": 0.35, "range": "0.90 eV, 188% of their mean size (0.06 eV without RPBE)", "signs": "differ, but only by RPBE's"}, "mean_of_all_copies_eV": {"rev-vdW-DF2": -1.29, "r²SCAN+rVV10": -1.48, "optB88-vdW": -1.37, "RPBE": -0.68}, "in_rev-vdW-DF2": {"copies_by_their_bonds": {"I to 1 Ti": 8}, "bonds_to_the_slab_Å": {"I–Ti": "2.65 to 2.74"}, "to_the_nearest_other_copy_Å": "3.53 to 3.69", "mean_bader_charge_e": -0.33, "work_function_eV": 5.45, "largest_move_of_a_slab_atom_Å": 0.25, "the_last_copy's_wavenumbers_cm-1": "56 87 101", "structure_Å": "I 2.77 4.92 2.70; I 2.50 9.13 2.75; I 3.58 1.22 2.69; I -0.82 4.15 2.67; I 10.63 0.54 2.70; I 6.38 3.38 2.70; I -1.49 7.75 2.70; I 5.56 7.08 2.69"}}, {"copies": 9, "per_nm²": 8.4, "each_further_copy_eV": {"rev-vdW-DF2": -0.09, "r²SCAN+rVV10": -0.08, "optB88-vdW": -0.05, "RPBE": 0.97, "range": "1.06 eV, 356% of their mean size (0.04 eV without RPBE)", "signs": "differ, but only by RPBE's"}, "mean_of_all_copies_eV": {"rev-vdW-DF2": -1.16, "r²SCAN+rVV10": -1.32, "optB88-vdW": -1.22, "RPBE": -0.5}, "in_rev-vdW-DF2": {"copies_by_their_bonds": {"I to 1 Ti": 6, "I to 2 Ti": 3}, "bonds_to_the_slab_Å": {"I–Ti": "2.71 to 2.99"}, "to_the_nearest_other_copy_Å": "3.57", "mean_bader_charge_e": -0.31, "work_function_eV": 5.35, "largest_move_of_a_slab_atom_Å": 0.16, "the_last_copy_is_bonded": "I to 1 Ti", "the_last_copy's_wavenumbers_cm-1": "63 81 107", "structure_Å": "I -1.40 8.67 2.69; I 8.55 2.03 2.69; I 3.57 5.35 2.69; I 0.01 5.39 2.58; I 5.82 8.71 2.58; I 4.99 2.07 2.58; I 1.42 2.12 2.69; I 7.23 5.44 2.69; I 2.25 8.76 2.69"}}], "denser_layers": "With 10 copies PET-MAD's relaxations left no such layer: two copies came within bonding distance (64 starts). DFT didn't try that count. So the last row is where the search ended, and a real layer may saturate before or after it.", "whether_the_methods_agree_on_further_copies": {"margin_eV": 0.05, "on_each_member's_sign": {"agree": 6, "disagree": 3}, "on_each_pair's_order": {"agree": 35, "disagree": 0, "too_close_to_tell": 1}}, "run_times": ["a search for a fragment's layers with the learned potential PET-MAD (108 atoms): 1,959 s on 16 vCPUs (Intel Xeon).", "anneals by molecular dynamics, and relaxations with a learned potential, and not DFT, 9 runs (97 to 105 atoms): 71 to 130 s each on one shared H100.", "relaxations with a learned potential, and not DFT, 9 runs (97 to 105 atoms): 1 to 2 s each on one shared H100.", "rev-vdW-DF2 relaxation of a slab in our DFT code, 34 runs (96 to 105 atoms): 39 to 328 s each on 16 vCPUs (AMD EPYC, Intel Xeon).", "rev-vdW-DF2 single point on a slab in our DFT code, with a search for lower electronic states, 11 runs (96 to 105 atoms): 50 to 1,089 s each on 16 vCPUs (AMD EPYC, Intel Xeon).", "r²SCAN+rVV10 single point on a slab in our DFT code, with a search for lower electronic states, 10 runs (96 to 105 atoms): 131 to 375 s each on 16 vCPUs (AMD EPYC, Intel Xeon).", "optB88-vdW single point on a slab in our DFT code, with a search for lower electronic states, 10 runs (96 to 105 atoms): 46 to 105 s each on 16 vCPUs (AMD EPYC, Intel Xeon).", "RPBE single point on a slab in our DFT code, with a search for lower electronic states, 10 runs (96 to 105 atoms): 37 to 179 s each on 16 vCPUs (AMD EPYC, Intel Xeon).", "rev-vdW-DF2 force constants of an adsorbate by finite differences in our DFT code, 9 runs (97 to 105 atoms): 79 to 510 s each on 16 vCPUs (AMD EPYC, Intel Xeon)."]}